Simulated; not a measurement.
{"formula": "Fr2LiCoF6", "space_group": "C2/m", "property": "magnetic ordering temperature, exchange couplings and magnons", "method": {"name": "r²SCAN+U (U = 2.3 eV on Co) fit to collinear orders' energies, with a classical Monte Carlo", "program": "The DFT code and UppASD 6.0.2", "known_error": "On oxides and fluorides with a U it was mostly too low, and came within a quarter of the measured ordering temperature for 7 of 9 in our first test but only 1 of 11 in a second, where it gave 0.1 to 2 times the measured one, and it was far too high for a ferromagnetic iodide."}, "notes": ["These values belong to the calculated collinear order, which may well not be the real one, and another order would have others.", "The couplings are from the energies of collinear orders, with the relaxed crystal held. 14 runs were made, in cells of up to 40 atoms. The k-meshes have 18 to 30 points.", "The Curie–Weiss temperature is much rougher than an ordering temperature, and can have the wrong sign where couplings compete.", "A coupling's neighbours are the number of such pairs that an atom of its first site has, on average.", "With the same couplings, quantum spins S would have mean-field and Curie–Weiss temperatures (S + 1)/S times as large as these classical ones.", "With a U the couplings and magnons may still be too strong. Classical spins order too low, which can hide that in the temperature.", "An element's sites are numbered as they come in the structure.", "The values leave out spin–orbit coupling.", "The remaining notes are on the crystal's structure and ground state.", "Nearly all the compounds of Fr from which the hull is built are copies of like elements' compounds, so a missing competing phase is likelier than usual.", "In our tests on five chlorides and bromides, the gap in r²SCAN with a U was up to 1.5 eV too narrow. We have tested no fluoride, whose gap may be several eV too narrow.", "r²SCAN+U can choose the wrong magnetic order, or give one to a crystal that really has none.", "With a U, an order of the d orbitals can distort a crystal far more than it really does."], "caution": "The crystal's structure or ground state is in some doubt; see the notes after the results.", "structure": {"cell": {"a": 11.562, "b": 6.064, "c": 10.391, "beta": 108.44}, "sites": [["Fr", "4i", 0.1385, 0, 0.3867], ["Fr", "4i", 0.2694, 0, 0.854], ["Li", "4i", 0.4599, 0, 0.221], ["Co", "2a", 0, 0, 0], ["Co", "2d", 0, 0.5, 0.5], ["F", "4i", 0.1643, 0, 0.0977], ["F", "4i", 0.3986, 0, 0.6215], ["F", "8j", 0.0306, 0.2386, 0.8822], ["F", "8j", 0.098, 0.2896, 0.622]], "relaxed_in": "r²SCAN+U (U = 2.3 eV on Co)", "starting_structure": "a guess, made by putting other elements into another crystal's structure, with its cell estimated from like compounds, by learned potentials and a fit to DFT's volumes"}, "values": {"curie_temperature_K": 0.52, "mean_field_temperature_K": 0.73, "curie_weiss_temperature_K": -1.1, "model_keeps_the_order": true, "magnon_bandwidth_meV": 0.13, "mean_spins_with_what_they_induce_μB": {"Co1": 4.0, "Co2": 4.0}, "chief_couplings": [{"pair": "Co1–Co2", "distance_Å": 6.02, "neighbours": 4, "spins": "opposed", "J_meV": -0.03}, {"pair": "Co1–Co2", "distance_Å": 6.44, "neighbours": 2, "spins": "opposed", "J_meV": -0.04}, {"pair": "Co1–Co2", "distance_Å": 8.84, "neighbours": 4, "spins": "opposed", "J_meV": -0.01}, {"pair": "Co1–Co1", "distance_Å": 6.06, "neighbours": 2, "spins": "parallel", "J_meV": -0.02}, {"pair": "Co1–Co1", "distance_Å": 6.53, "neighbours": 4, "spins": "parallel", "J_meV": -0.02}, {"pair": "Co2–Co2", "distance_Å": 6.06, "neighbours": 2, "spins": "parallel", "J_meV": 0.0}, {"pair": "Co2–Co2", "distance_Å": 6.53, "neighbours": 4, "spins": "parallel", "J_meV": 0.0}]}, "ground_state": {"method": "r²SCAN+U", "program": "dft", "energy_above_hull_meV_per_atom": 10, "magnetic_order": "ferrimagnetic", "kind_of_order_is_decided_in_this_method": false}, "notes_on_the_results": {"notes": ["They are fitted to E = −Σ J e·e over pairs of unit vectors, so a positive J favours parallel spins. There are 7 couplings, out to 8.8 Å, which take in those of longer bonds. The fit misses the energies by 0.00 meV per spin, where those energies span 0.23 meV per spin.", "All of one atom's couplings add up to: Co1 +0.09, Co2 +0.26 meV. In such a sum each counts as positive where it favours this order. In the model, parallel spins lie 0.23 meV per spin above this order, with the structure held.", "In the model this order is stable against every small turn, so no spiral, canting or other order lies lower.", "The magnons are from linear spin-wave theory without anisotropy, and long waves travel at 0.09 km/s in the fastest direction and 0.03 in the slowest.", "The remaining notes are on the crystal's structure and ground state.", "The crystal's relaxation began in space group R-3m with 20 atoms in the primitive cell, and didn't keep that symmetry.", "The magnetic order is undecided, since the lowest states are too close to rank with confidence. Its opposed Co moments are equal, as in an antiferromagnet, and it counts as ferrimagnetic only because no symmetry relates their sites."]}, "run_times": {"this_property": ["r²SCAN+U single point, 2 runs (20 atoms, 30 k-points, spin-polarised): 68 to 74 s each on 4 vCPUs (Intel Xeon).", "r²SCAN+U single point, 12 runs (40 atoms, 18 k-points, spin-polarised): 26 s to 2.1 min each on 16 vCPUs, summing to 12 min.", "UppASD, classical Heisenberg Monte Carlo temperature scan with the model's ground state and spin waves (2 spins and 16 couplings per cell, supercells of some thousands of spins): 14 s on 16 vCPUs (Intel Xeon).", "Together these used 3.4 vCPU-hours."]}}